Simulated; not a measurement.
{"material": "amorphous As₃₀Sb₁₅Ga₅Se₅₀", "family": "selector and phase-change alloys", "design": {"base": "Se", "second": "Ga", "second_percent": 5, "third": "Sb", "third_percent": 15, "fourth": "As", "fourth_percent": 30}, "nominal_atomic_percent": {"As": 30.0, "Ga": 5.0, "Sb": 15.0, "Se": 50.0}, "method": "One cell of this glass, which learned potentials quenched from the melt and DFT then relaxed. One cell's values scatter about the glass's. The melts were cooled under a load, which was chosen to bring six trial glasses near their measured densities. So fast a quench leaves more disorder than a real glass has, and the composition may really crystallise or unmix. VASP then calculated the cells in r²SCAN+rVV10 at one k-point, without spin. A cell counts as relaxed if no force is over 0.15 eV/Å. A learned potential proposes how the ions follow a strain or a field, and directions in which it slides are pinned. That can leave one cell's modulus a fifth too high. The moduli are Voigt's averages, an upper bound. Neighbours are counted within 0.4 Å of the sum of their covalent radii but not across four-membered rings, and their means are over the atoms. The mean bond length averages each kind of bond's median. The formation energy is from the elements' crystals and molecules, whose runs had their own cutoff and k-meshes, with no correction. The electrons' responses are plain r²SCAN's. The spectrum is of independent electrons on a finer mesh, with the empty bands raised by HSE06's shift. Tauc's line is fitted where α is 100,000 to 400,000 per cm. The index is at 1550 nm, from that spectrum alone. The index leaves out the defects' absorption, below the Tauc gap or under 0.25 eV in r²SCAN. A nearly gapless cell's index can be a fifth from the others'.", "check_against_measurements": {"summary": "Against measurements on chalcogenide films and glasses, this method's mean error, and its root-mean-square error in a change, were: density 3% low and 4% (32 cases, and 1 with no value); Young's modulus 14% low and 20% (32 cases); index 7% high and 11% (18 cases); dielectric constant κ 4% high and 24% (8 cases, and 2 with no value); Tauc gap 22% low and 29% (27 cases). Over amorphous materials of all sorts, they were 1% high and 2% for 50 bond lengths, and 1% high and 13% for 53 coordination numbers. Between like materials the Tauc gap did no better than predicting no change. There were too few cases to judge dielectric constant κ. No formation energy or thermal conductivity was compared.", "properties": {"density": {"bar": "met", "least_change_taken_as_resolved": "10%"}, "Young's modulus": {"bar": "missed, with an error in a change of 20%, against a bar of 13% and 44% for predicting no change", "least_change_taken_as_resolved": "22%"}, "refractive index": {"bar": "missed, with an error in a change of 11%, against a bar of 3.5% and 22% for predicting no change", "least_change_taken_as_resolved": "13%"}, "mean bond length": {"bar": "missed, with an error in a change of 2.7% among films, against a bar of 2% and 22% for predicting no change", "least_change_taken_as_resolved": "4%"}, "mean coordination number": {"bar": "missed, with an error in a change of 13% (15% among films), against a bar of 10% and 69% for predicting no change", "least_change_taken_as_resolved": "17%"}}, "failed": {"Tauc gap, between like materials": "an error in a change of 29%, against a bar of 9% and 24% for predicting no change"}}, "atoms_in_the_cell": {"As": 30, "Ga": 5, "Sb": 15, "Se": 50}, "density_g_per_cm3": 4.822, "youngs_modulus_gpa": 22.245, "mean_coordination": 2.64, "mean_bond_length_angstrom": 2.518, "formation_energy_ev_per_atom": -0.137, "refractive_index": 3.1, "tauc_gap_ev": 1.328, "bulk_modulus_gpa": 17.605, "shear_modulus_gpa": 8.626, "hse06_gap_between_levels_at_gamma_ev": 0.349, "failures": ["It gave no response to a field. Its gap in r²SCAN is under 0.25 eV, which is too narrow for a finite field."], "structure_from_the_learned_potential": {"cubic_cell_side_angstrom": 14.21, "positions_angstrom": {"As": [[4.282, 7.289, 6.695], [1.522, 4.275, 2.291], [11.711, 3.516, 0.961], [0.065, 4.066, 13.542], [13.453, 4.801, 3.179], [0.308, 6.019, 5.03], [10.587, 6.662, 10.871], [12.159, 13.82, 1.142], [13.332, 2.62, 11.81], [2.201, 4.875, 12.514], [0.491, 8.044, 3.587], [7.631, 10.756, 4.712], [4.612, 0.763, 4.519], [10.803, 0.206, 13.32], [11.288, 9.944, 3.439], [7.707, 8.371, 0.368], [0.118, 10.998, 5.836], [7.9, 10.66, 1.26], [10.439, 2.217, 8.795], [13.79, 12.367, 3.898], [11.4, 12.22, 4.444], [12.698, 5.89, 6.692], [11.122, 2.616, 12.963], [8.595, 1.516, 7.226], [0.922, 2.356, 0.848], [5.989, 12.05, 9.596], [5.775, 2.234, 1.55], [12.992, 9.031, 5.073], [14.117, 0.376, 5.021], [13.006, 1.739, 2.052]], "Ga": [[13.711, 7.917, 12.312], [10.995, 12.857, 7.836], [9.374, 4.525, 6.0], [10.828, 9.312, 13.712], [5.791, 4.36, 4.977]], "Sb": [[7.641, 4.303, 10.154], [13.854, 0.22, 9.206], [6.556, 7.359, 2.573], [2.856, 0.318, 12.258], [8.676, 9.544, 8.228], [1.957, 4.27, 6.192], [6.77, 8.767, 11.338], [3.202, 12.295, 6.997], [2.841, 7.111, 9.752], [12.844, 10.795, 10.235], [5.584, 1.32, 9.854], [1.199, 12.286, 0.499], [3.852, 8.517, 13.585], [8.02, 2.737, 0.008], [4.428, 11.89, 2.228]], "Se": [[0.106, 0.422, 12.299], [4.176, 7.109, 1.536], [2.07, 2.768, 4.06], [12.209, 6.036, 12.536], [5.103, 6.792, 12.028], [10.071, 4.554, 8.366], [7.367, 5.803, 5.984], [8.81, 13.335, 7.035], [9.349, 9.017, 4.66], [11.471, 13.703, 10.063], [6.524, 4.186, 2.705], [0.72, 12.097, 9.275], [9.607, 11.374, 13.978], [7.318, 7.522, 9.147], [5.258, 2.396, 6.188], [1.878, 0.297, 6.44], [10.238, 8.979, 11.358], [6.591, 10.111, 6.805], [9.521, 2.292, 5.189], [10.433, 13.694, 2.83], [1.962, 7.728, 7.31], [5.929, 13.563, 11.534], [9.89, 7.579, 0.853], [14.028, 8.454, 10.01], [1.335, 5.023, 10.314], [12.472, 0.334, 6.811], [11.043, 5.915, 4.954], [2.447, 11.983, 12.432], [2.407, 10.263, 1.616], [3.865, 5.901, 4.753], [13.522, 3.638, 6.852], [5.872, 11.318, 0.069], [5.395, 13.099, 5.812], [4.718, 10.142, 10.324], [2.973, 0.852, 9.721], [1.559, 7.037, 13.534], [13.222, 6.908, 2.045], [8.552, 0.227, 14.134], [8.806, 1.976, 10.565], [9.572, 3.466, 2.02], [2.93, 13.977, 1.479], [6.541, 0.485, 3.027], [8.758, 5.626, 12.128], [13.192, 9.705, 13.822], [11.741, 10.594, 7.854], [4.538, 5.63, 8.432], [5.736, 9.583, 3.686], [5.612, 3.16, 11.666], [2.431, 10.783, 5.044], [8.189, 11.288, 10.19]]}}, "structure_relaxed_by_dft": {"cubic_cell_side_angstrom": 14.232, "positions_angstrom": {"As": [[4.227, 7.244, 6.766], [1.417, 4.268, 2.344], [11.746, 3.369, 1.085], [0.002, 4.055, 13.651], [13.339, 4.785, 3.204], [0.204, 6.051, 5.022], [10.801, 6.499, 10.998], [12.141, 13.771, 1.032], [13.298, 2.697, 11.814], [2.149, 4.974, 12.712], [0.439, 8.071, 3.538], [7.73, 10.836, 4.708], [4.613, 0.695, 4.563], [10.753, 0.226, 13.265], [11.339, 9.978, 3.328], [7.602, 8.564, 0.421], [0.093, 10.984, 5.857], [7.889, 10.903, 1.208], [10.616, 2.278, 8.843], [13.819, 12.365, 3.899], [11.405, 12.253, 4.395], [12.585, 5.896, 6.696], [11.087, 2.658, 13.009], [8.673, 1.577, 7.37], [0.932, 2.304, 0.879], [6.171, 11.9, 9.459], [5.786, 2.298, 1.594], [12.946, 9.033, 5.025], [14.178, 0.345, 5.032], [13.103, 1.559, 2.07]], "Ga": [[13.742, 8.051, 12.43], [10.972, 12.885, 7.881], [9.302, 4.507, 5.989], [10.746, 9.433, 13.545], [5.704, 4.332, 5.006]], "Sb": [[7.739, 4.307, 10.143], [13.974, 0.185, 9.141], [6.548, 7.492, 2.654], [2.762, 0.574, 12.285], [8.825, 9.188, 8.153], [1.875, 4.323, 6.209], [6.823, 8.597, 11.289], [3.214, 12.236, 7.039], [2.896, 7.109, 9.851], [12.812, 10.785, 10.178], [5.766, 1.254, 9.897], [1.241, 12.379, 0.457], [3.91, 8.552, 13.633], [7.999, 2.831, 0.066], [4.409, 12.03, 2.223]], "Se": [[0.053, 0.509, 12.258], [4.206, 7.188, 1.602], [2.079, 2.782, 4.092], [12.226, 6.194, 12.911], [5.046, 6.699, 12.083], [10.05, 4.621, 8.357], [7.28, 5.756, 6.068], [8.75, 13.407, 7.239], [9.391, 9.065, 4.542], [11.564, 13.785, 10.05], [6.59, 4.218, 2.79], [0.713, 12.04, 9.268], [9.43, 11.446, 13.678], [7.182, 7.349, 9.067], [5.267, 2.338, 6.215], [1.92, 0.251, 6.474], [10.364, 8.861, 11.173], [6.787, 9.959, 6.744], [9.515, 2.243, 5.249], [10.433, 13.683, 2.715], [1.928, 7.732, 7.402], [6.313, 13.429, 11.362], [9.803, 7.718, 0.714], [14.078, 8.476, 10.107], [1.303, 5.093, 10.511], [12.513, 0.303, 6.814], [10.919, 5.949, 4.929], [2.609, 12.241, 12.461], [2.435, 10.33, 1.54], [3.776, 5.875, 4.793], [13.386, 3.657, 6.773], [5.863, 11.593, 0.053], [5.428, 13.07, 5.871], [4.82, 10.079, 10.326], [3.139, 0.831, 9.734], [1.549, 7.193, 13.692], [13.14, 6.908, 2.045], [8.528, 0.323, 14.158], [9.016, 2.024, 10.636], [9.668, 3.315, 2.174], [2.878, 14.115, 1.522], [6.528, 0.456, 3.005], [8.824, 5.653, 12.13], [13.09, 9.904, 13.784], [11.698, 10.614, 7.762], [4.416, 5.501, 8.45], [5.76, 9.782, 3.655], [5.854, 2.988, 11.821], [2.414, 10.788, 5.045], [8.322, 10.967, 10.064]]}}, "run_times": ["melt and quench on a learned NEP in LAMMPS, and an anneal on PET-MAD-S 1.6, 6 runs (100 atoms): 1,167 to 1,212 s each on 4 vCPUs (AMD EPYC).", "r²SCAN+rVV10 relaxation in VASP, 6 runs (100 atoms): 460 to 1,207 s each on 16 vCPUs (AMD EPYC, Intel Xeon).", "r²SCAN response to a field in VASP, with no result, 2 runs: 85 to 99 s each on 16 vCPUs (AMD EPYC, Intel Xeon).", "r²SCAN+rVV10 elastic constants in VASP, 6 runs (100 atoms): 571 to 1,431 s each on 16 vCPUs (AMD EPYC, Intel Xeon).", "HSE06 levels in VASP, 4 runs (100 atoms): 156 to 250 s each on 16 vCPUs (AMD EPYC, Intel Xeon).", "r²SCAN optical spectrum in VASP, 4 runs (100 atoms): 407 to 875 s each on 16 vCPUs (AMD EPYC, Intel Xeon).", "r²SCAN response to a field in VASP, 2 runs (100 atoms): 2,975 to 4,201 s each on 16 vCPUs (AMD EPYC).", "r²SCAN+rVV10 force constants in VASP (100 atoms): 684 s on 16 vCPUs (AMD EPYC)."]}